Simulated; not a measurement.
{"formula": "Dy3AlC", "space_group": "Pm-3m", "property": "electric field gradients and quadrupole couplings", "method": {"name": "r²SCAN", "program": "our DFT code", "known_error": "In our tests on 74 crystals, 83 quadrupole couplings of various elements lay typically 10% from the measured ones, and within 25% four times in five, though small ones can be far off."}, "notes": ["The gradients are for atoms at rest. Vzz is the tensor's principal value of largest size.", "In our tests on five metals of lanthanides with 4f in the core, each relaxed in both codes, our DFT code's and VASP's gradients at atoms other than the lanthanide and Pt differed by up to a quarter, and small ones and their asymmetries by more.", "The remaining notes are on the crystal's structure and ground state.", "Dy is calculated as trivalent, with its 4f electrons held in the core, so their moment and levels are left out. Its PAW file is pslibrary's, regenerated with an added f projector that was set by agreement with VASP."], "caution": "The crystal's structure or ground state is in some doubt; see the notes after the results.", "structure": {"cell": {"a": 4.871}, "sites": [["Dy", "3c", 0, 0.5, 0.5], ["Al", "1a", 0, 0, 0], ["C", "1b", 0.5, 0.5, 0.5]], "relaxed_in": "r²SCAN", "starting_structure": "a calculated one from the Materials Project"}, "values": {"sites": {"Dy": {"Vzz_1e21_V_per_m2": null}, "Al": {"Vzz_1e21_V_per_m2": 0.0}, "C": {"Vzz_1e21_V_per_m2": 0.0}}}, "ground_state": {"method": "r²SCAN", "program": "our DFT code", "energy_above_hull_meV_per_atom": 0, "magnetic_order_without_4f_moments": "none"}, "notes_on_the_results": {"notes": ["In 10²¹ V/m², Vzz comes out as −47.1 (asymmetry 0.00) at Dy. That isn't given as a value, since the 4f electrons are frozen as a round shell, which leaves out their own gradient.", "The remaining notes are on the crystal's structure and ground state.", "The ground state's bands, in r²SCAN, touch or overlap only slightly, and that functional can close a real gap."]}, "run_times": {"this_property": ["Our DFT code, r²SCAN single point with electric field gradients, 2 runs (5 atoms): 4 s (1,458 k-points) and 9 s (3,456 k-points) on 4 vCPUs (AMD EPYC)."]}}